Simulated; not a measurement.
{"formula": "BaAlF5", "space_group": "C2/c", "property": "electric field gradients and quadrupole couplings", "method": {"name": "r²SCAN", "program": "dft", "known_error": "In our tests on 74 crystals, 83 quadrupole couplings of various elements lay typically 10% from the measured ones, and within 25% four times in five, though small ones can be far off."}, "notes": ["The gradients are for atoms at rest. Vzz is the tensor's principal value of largest size. A coupling is the size of eQVzz/h, for the isotope's tabulated quadrupole moment Q (Stone, IAEA, INDC(NDS)-0833, 2021). A site's number counts its element's sites in the structure's order.", "The remaining notes are on the crystal's structure and ground state.", "The gap of a halide in r²SCAN is typically 25 to 35% too narrow, by our tests."], "caution": "Some of these results are doubtful; see the notes after them.", "values": {"sites": {"Ba": {"Vzz_1e21_V_per_m2": 5.37, "asymmetry": 0.9, "isotope": "137Ba", "quadrupole_coupling_size_MHz": 30.6, "highest_NQR_line_MHz": 17.3}, "Al": {"Vzz_1e21_V_per_m2": 2.67, "asymmetry": 0.04, "Vzz_axis": "towards a neighbouring F", "isotope": "27Al", "quadrupole_coupling_size_MHz": 9.47, "highest_NQR_line_MHz": 2.84}, "F1": {"Vzz_1e21_V_per_m2": 9.51, "asymmetry": 0.25}, "F2": {"Vzz_1e21_V_per_m2": 6.95, "asymmetry": 0.51}, "F3": {"Vzz_1e21_V_per_m2": 6.84, "asymmetry": 0.58}}}, "structure": {"cell": {"a": 7.36, "b": 7.279, "c": 7.328, "beta": 92.47}, "sites": [["Ba", "4e", 0, 0.4539, 0.25], ["Al", "4a", 0, 0, 0], ["F", "4e", 0, 0.0623, 0.25], ["F", "8f", -0.0474, 0.235, 0.9475], ["F", "8f", 0.2381, -0.0454, 0.4997]], "relaxed_in": "r²SCAN", "starting_structure": "a calculated one from the Alexandria database"}, "ground_state": {"method": "r²SCAN", "program": "dft", "energy_above_hull_meV_per_atom": 44, "magnetic_order": "none"}, "notes_on_the_results": {"notes": ["Among the atoms of Al, Vzz lies along 2 different directions.", "By Löwdin's projections, Al's p orbital along the axis of Vzz holds 0.36 electrons, and the two across it 0.37 each on average. These counts move charge from anions to cations, so they compare only between sites with like neighbours, and to about 0.03 electron. In our tests an imbalance of under 0.2 electron followed the gradient poorly.", "Where the asymmetry is near 1, Vzz's sign and axis say little.", "The remaining notes are on the crystal's structure and ground state.", "The crystal's relaxation moved far from the starting structure.", "The crystal lies 44 meV per atom above another structure of this formula, a measured one (COD 1000129) in space group P2_12_12_1."]}, "run_times": {"this_property": ["r²SCAN single point with electric field gradients (14 atoms, 192 k-points): 17 s on 4 vCPUs (Intel Xeon).", "r²SCAN single point (14 atoms, 192 k-points): 17 s on 4 vCPUs (Intel Xeon).", "Together these used 2.3 vCPU-minutes."]}}